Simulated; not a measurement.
{"formula": "Ca3Mn2O8", "space_group": "R-3m", "property": "magnetic ground state among collinear orders", "method": {"name": "r²SCAN+U (U = 1.7 eV on Mn)", "program": "dft", "known_error": "On oxides and halides with a U in our tests, it told rightly whether a magnet has a net moment or is an antiferromagnet in 158 of 184, missed measured ordered moments by 0.3 μB on average, and gave an order to 10 of 11 that really have none. Its competing phases and elements may have used one too. Put on one zero, their energies agreed within 0.13 meV per atom in nine of ten, but about one magnetic run in fifty ended in another state."}, "notes": ["The moments are spins alone, and a site's is that within a sphere whose radius is about 0.4 of its atom's shortest bond.", "A label such as O1 counts that element's sites, in the structure's order.", "In our tests on oxides, the gap in r²SCAN with a U missed measured ones by 0.5 eV on average, and was about as often too wide as too narrow."], "caution": "Some of these results are doubtful; see the notes after them.", "values": {"magnetic_order": "antiferromagnetic", "kind_of_order_is_decided_in_this_method": true, "net_moment_μB_per_formula_unit": 0.0, "site_moments_μB": {"Mn": [1.51, -1.51], "O1": [0.03, -0.03]}, "list_of_orders": [{"order": "the ground state's order (spins opposed in all of the Mn–Mn pairs at 3.62 Å and 2/3 at 4.14 Å)", "energy_meV_per_magnetic_atom": -5.5}, {"order": "spins opposed in all of the Mn–Mn pairs at 3.62 Å and 1/3 at 4.14 Å", "energy_meV_per_magnetic_atom": -5.1}, {"order": "spins opposed in all of the Mn–Mn pairs at 3.62 Å and all at 4.14 Å", "energy_meV_per_magnetic_atom": -4.8}, {"order": "spins opposed in all of the Mn–Mn pairs at 3.62 Å and none at 4.14 Å", "energy_meV_per_magnetic_atom": -3.3}, {"order": "parallel spins", "energy_meV_per_magnetic_atom": 0}]}, "structure": {"cell": {"a": 5.417, "c": 18.998}, "sites": [["Ca", "3a", 0, 0, 0], ["Ca", "6c", 0, 0, 0.2001], ["Mn", "6c", 0, 0, 0.4047], ["O", "6c", 0, 0, 0.3173], ["O", "18h", 0.1635, 0.8365, 0.1011]], "relaxed_in": "r²SCAN+U (U = 1.7 eV on Mn)", "starting_structure": "a guess, made by putting other elements into another crystal's structure, and relaxing or resizing it with learned potentials"}, "ground_state": {"method": "r²SCAN+U", "program": "dft", "energy_above_hull_meV_per_atom": 102}, "notes_on_the_results": {"notes": ["By their coarse meshes of k-points, the list's energies can be several meV off.", "Spins are opposed in all of the Mn–Mn pairs at 3.62 Å and in 2/3 at 4.14 Å.", "This is the lowest state found from nine collinear starts. The list's distances and energies, per Mn, are from rougher runs with fewer k-points, on the structure relaxed from parallel spins. With the full k-points, and relaxed only where that promised a gain, this state lies 5.5 meV per Mn below parallel spins. Relaxing this order promised next to no gain, so its structure is the one to which the parallel start relaxed. The list leaves out further states, from −2.4 up.", "The electrons with a U may settle in several states, and this is the lowest that a search found in this cell."]}}